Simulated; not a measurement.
{"formula": "CsSbClF3", "space_group": "I-42m", "property": "electric field gradients and quadrupole couplings", "method": {"name": "r²SCAN", "program": "dft", "known_error": "In our tests on 74 crystals, 83 quadrupole couplings of various elements lay typically 10% from the measured ones, and within 25% four times in five, though small ones can be far off."}, "notes": ["The gradients are for atoms at rest. Vzz is the tensor's principal value of largest size. A coupling is the size of eQVzz/h, for the isotope's tabulated quadrupole moment Q (Stone, IAEA, INDC(NDS)-0833, 2021). A site's number counts its element's sites in the structure's order.", "Spin–orbit coupling is left out, which can move the gradients at and beside Sb. In our tests it moved some heavy elements' by next to nothing, and Bi's in Bi₂Se₃ by over half.", "The remaining notes are on the crystal's structure and ground state.", "The gap of a halide in r²SCAN is typically 25 to 35% too narrow, by our tests.", "With spin–orbit coupling a gap in r²SCAN is usually too narrow, so it needn't be nearer the real one than the gap without."], "values": {"sites": {"Cs1": {"Vzz_1e21_V_per_m2": -3.52, "asymmetry": 0.0, "isotope": "133Cs", "quadrupole_coupling_size_MHz": 0.292, "highest_NQR_line_MHz": 0.063}, "Cs2": {"Vzz_1e21_V_per_m2": -5.13, "asymmetry": 0.74, "isotope": "133Cs", "quadrupole_coupling_size_MHz": 0.426, "highest_NQR_line_MHz": 0.086}, "Sb": {"Vzz_1e21_V_per_m2": -33.1, "asymmetry": 0.01, "isotope": "121Sb", "quadrupole_coupling_size_MHz": 434, "highest_NQR_line_MHz": 130}, "Cl": {"Vzz_1e21_V_per_m2": 9.09, "asymmetry": 0.08, "Vzz_axis": "towards a neighbouring Sb", "isotope": "35Cl", "quadrupole_coupling_size_MHz": 18.0, "highest_NQR_line_MHz": 8.99}, "F1": {"Vzz_1e21_V_per_m2": 12.6, "asymmetry": 0.05}, "F2": {"Vzz_1e21_V_per_m2": 10.3, "asymmetry": 0.14}}}, "structure": {"cell": {"a": 9.898, "c": 11.705}, "sites": [["Cs", "4d", 0, 0.5, 0.25], ["Cs", "4e", 0, 0, 0.1964], ["Sb", "8i", 0.2105, 0.2105, 0.459], ["Cl", "8f", 0.2912, 0, 0], ["F", "8i", 0.2209, 0.2209, 0.8148], ["F", "16j", 0.0316, 0.2243, 0.3829]], "relaxed_in": "r²SCAN", "starting_structure": "a measured one from the Crystallography Open Database"}, "ground_state": {"method": "r²SCAN", "program": "dft", "energy_above_hull_meV_per_atom": 0, "magnetic_order": "none"}, "notes_on_the_results": {"notes": ["Among the atoms of Cl, Vzz lies along 4 different directions.", "By Löwdin's projections, Cl's p orbital along the axis of Vzz holds 1.73 electrons, and the two across it 1.88 each on average. These counts move charge from anions to cations, so they compare only between sites with like neighbours, and to about 0.03 electron. In our tests an imbalance of under 0.2 electron followed the gradient poorly."]}, "run_times": {"this_property": ["r²SCAN single point with electric field gradients (24 atoms, 4×4×4 k-mesh): 28 s on 4 vCPUs (AMD EPYC).", "r²SCAN single point (24 atoms, 4×4×4 k-mesh): 47 s on 4 vCPUs (AMD EPYC).", "Together these used 5.0 vCPU-minutes."]}}